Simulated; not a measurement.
{"formula": "Y6TeO12", "space_group": "R-3", "property": "point defect", "of": {"defect": "Cl on O's site", "site": ["O", "18f", 0.0408, 0.185, 0.8888]}, "method": {"name": "r²SCAN supercell at one k-point, searched from several starting structures in PBEsol, corrected for its size, and set against HSE06's band edges", "program": "VASP 6.6.1, with our DFT code for the band edges and the permittivity, and pydefect 0.10.1 for the correction", "known_error": "Twenty donors' levels were 0.15 eV from measured ones on average, but the seven deeper than 0.1 eV were 0.4 off and the worst 1.4; formation energies were 0.5 eV off for Schottky and Frenkel pairs, nearly all in halides, and a like calculation of neutral oxygen vacancies was 0.8 eV off."}, "notes": ["Charges from +1 to −1 were calculated, in a supercell of 76 atoms whose images lie 9.8 Å apart. There, at one mean-value k-point, away from Γ, VASP relaxed twelve defect structures with PBEsol, and then, with r²SCAN, the best at each charge that the defect held. A relaxation stops, often at its first step in the second functional, once it is predicted to gain under 4 meV more in the first or 8 meV in the second, and that gain is counted. One that runs out of steps may have up to 50 meV left. The size correction (after Kumagai and Oba) uses a static permittivity of 13.5 to 14.3 by axis. Of two sites it is on the one that is lowest at a charge of +1, by 0.15 eV in PBEsol. Its other charges were started only there, and on another site its levels may differ.", "The remaining notes are on the crystal's structure and ground state.", "The gap in r²SCAN is typically 20 to 30% too narrow, by our tests."], "caution": "Some of these results are doubtful; see the notes after them.", "structure": {"cell": {"a": 9.784, "c": 9.333}, "sites": [["Y", "18f", 0.0415, 0.2532, 0.6441], ["Te", "3a", 0, 0, 0], ["O", "18f", 0.0318, 0.2241, 0.4011], ["O", "18f", 0.0408, 0.185, 0.8888]], "relaxed_in": "r²SCAN", "starting_structure": "a calculated one from the Materials Project"}, "values": {"host_band_gap_eV": 4.75, "stable_charges": [1, -1], "transition_levels": [{"charges": "+1/-1", "above_valence_band_eV": 3.06, "below_conduction_band_eV": 1.68}], "formation_energy_with_fermi_level_at_valence_band_top_eV": {"+1": -0.08, "0": 3.24, "-1": 6.04}, "formation_energy_with_fermi_level_in_mid_gap_eV": 2.29, "growth_for_these_energies": {"favours_the_defect": "most", "chemical_potentials_from_elements_at_0_K_eV": {"Cl": -1.45, "O": -1.9}, "in_equilibrium_with": ["elemental Te", "solid YOCl from the Materials Project"]}, "capture_of_a_carrier": {"charge_before": -1, "captures": "hole", "zero_phonon_line_eV": 2.81, "relaxation_energy_eV": 1.14, "mean_phonon_energy_meV": 52, "huang_rhys_factor": 21.7, "classical_barrier_to_nonradiative_capture_eV": 0.61, "emission_peak_if_radiative_eV": 1.67, "emission_width_at_300_K_eV": 0.66}}, "ground_state": {"method": "r²SCAN", "program": "our DFT code", "energy_above_hull_meV_per_atom": 0, "magnetic_order": "none"}, "notes_on_the_results": {"notes": ["Aligned by the mean electrostatic potential, HSE06's valence-band top lies 0.77 eV below r²SCAN's, and its conduction-band bottom 0.33 eV above r²SCAN's, whose gap is 3.64 eV with the supercell's settings. These values leave out spin–orbit coupling, which hardly changes the ground state's gap. Unless it is said below, a deep level stays put while those edges move, so its depth changes by that edge's shift.", "The level (+1/−1) takes more than one electron at once (negative U), and there the charge 0 lies 0.26 eV higher.", "At a charge of +1, it has 1 Te at 2.40 Å, 3 Y at 2.57 to 2.76 Å and 3 O at 2.79 to 2.90 Å, where O had 1 Te at 1.95 Å, 3 Y at 2.38 to 2.66 Å and 3 O at 2.65 to 2.90 Å. At a charge of −1, it has 3 Y at 2.53 to 2.74 Å, 1 Te at 2.58 Å and 7 O at 2.80 to 3.08 Å, where O had 1 Te at 1.95 Å, 3 Y at 2.38 to 2.66 Å and 6 O at 2.65 to 3.06 Å, and lies 0.3 Å off the site.", "At a charge of −1 the defect can capture a hole from the valence-band top, which frees 2.81 eV. The atoms then move, by 3.1 amu^½ Å in mass-weighted distance, and give 1.14 eV to phonons, so the emission peaks at 1.67 eV. Of that relaxation, 0.30 eV is the correction for the cell's size, mostly for the ions' polarisation beyond it. The motion and its forces are only those within the cell. By the forces that set off that motion, the phonons' mean energy is 52 meV, and so the Huang–Rhys factor is 22. That makes the band 0.57 eV wide at half its height in the cold, and 0.66 eV at 300 K. The two states' parabolas cross 0.61 eV up, which is the classical barrier to capture without light. Any error in HSE06's gap passes into these energies. This capture is at the level (0/−1), 2.81 eV above the valence-band top and 1.94 eV below the conduction-band bottom. That isn't among the levels above, since the state at a charge of 0 misses being stable by 0.26 eV where it comes nearest. In that state, with one unpaired electron and 79% of the atoms' spin on one Te and four O, it has 3 Y at 2.52 to 2.72 Å, 1 Te at 2.53 Å and 6 O at 2.75 to 3.05 Å, where O had 1 Te at 1.95 Å, 3 Y at 2.38 to 2.66 Å and 5 O at 2.65 to 3.06 Å, and lies 0.3 Å off the site. Stiff modes rule the phonons' mean energy, so the Huang–Rhys factor is a lower bound. The hole is taken from its band's edge, though by this method it first traps itself in this crystal, by 0.74 eV, which would lower the zero-phonon line by as much. In our tests in GaN, this method's emission peaks were 0.15 to 0.9 eV too low.", "Cl₂ and O₂ are taken as no richer than at 1000 K and 1 bar, and all else is at 0 K. With the Fermi level less than 0.08 eV above the valence-band top its energy is below zero, so it would form until it had pushed the Fermi level back.", "Only the nearest neighbours are listed, so longer bonds may be left out. HSE06 often makes so wide a gap too narrow, by a few tenths of an eV or, in the widest, by over 2 eV, so levels may lie further from one edge or both than is given, and one just inside the true gap may be missed. The edges' error also passes into the formation energies of charged states, and of those with a shallow or localised carrier."]}, "run_times": {"this_property": ["Our DFT code, r²SCAN single point (19 atoms, 54 k-points): 10 s on 4 vCPUs (AMD EPYC).", "Our DFT code, HSE06 single point with band energies (19 atoms, 3×3×3 k-mesh, bands at 1 k-point): 40 s on 16 vCPUs (AMD EPYC).", "Our DFT code, r²SCAN single point with band energies (19 atoms, 100 k-points, bands at 4 k-points): 16 s on 4 vCPUs (AMD EPYC).", "Our DFT code, r²SCAN DFPT Γ-point phonons, permittivity and Born charges with their ground state (19 atoms, 54 k-points, further k-points of its own for the field's response): 41 s on 16 vCPUs (AMD EPYC).", "pydefect, finite-size charge corrections, 12 runs: 2 to 5 s each on 4 vCPUs (AMD EPYC), summing to 38 s.", "Its runs, timed or not, include those on the perfect crystal, and any on an element, but not those behind its hull of competing phases."]}}